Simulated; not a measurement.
{"formula": "RbBiMgSe3", "space_group": "P2_1/m", "property": "relaxed structure and formation energy", "method": {"name": "r²SCAN+rVV10", "program": "dft"}, "notes": ["A learned potential took the relaxation's first steps, and DFT finished it. No distortion of lower symmetry was looked for, except any that an order of spins or orbitals brings, so the crystal may be unstable against one.", "The values with spin–orbit coupling rest on a further run, with no atom moved. All the others leave it out. In our tests on four compounds of Pb, formation energies lay 0.12 eV per atom below measured enthalpies on average without the coupling, and 0.03 below with it.", "The hull is built from a list of measured and predicted phases of these elements, in the same method. Most of those were relaxed by a learned potential and then loosely by DFT, which in a few left the potential's cell as it was.", "Without spin–orbit coupling, which lowers free atoms of Tl, Pb, Bi and Po, the cohesive energy is too high.", "A label such as Se1 counts that element's sites, in the structure's order.", "The formation energy is relative to bcc Rb, rhombohedral Bi, hcp Mg and trigonal Se.", "Our list of phases has no other structure of this formula, so none was compared.", "Without spin–orbit coupling, the gap in r²SCAN+rVV10 of a compound of Pb, Bi or Po can be far wider than the real one, as it is in PbTe and Bi₂Te₃.", "With spin–orbit coupling a gap in r²SCAN+rVV10 is usually too narrow, so it needn't be nearer the real one than the gap without."], "structure": {"cell": {"a": 9.398, "b": 4.282, "c": 9.947, "beta": 106.53}, "sites": [["Rb", "2e", 0.2004, 0.25, 0.2359], ["Bi", "2e", 0.6654, 0.25, 0.127], ["Mg", "2e", 0.0904, 0.25, 0.6103], ["Se", "2e", 0.1202, 0.25, 0.8731], ["Se", "2e", 0.545, 0.25, 0.8406], ["Se", "2e", 0.8077, 0.25, 0.4736]], "relaxed_in": "r²SCAN+rVV10", "before_relaxation": {"source": "a calculated one from the Alexandria database", "space_group": "P2_1/m", "cell": {"a": 9.692, "b": 4.331, "c": 10.177, "beta": 106.98}, "sites": [["Rb", "2e", 0.1976, 0.25, 0.2303], ["Bi", "2e", 0.6618, 0.25, 0.1306], ["Mg", "2e", 0.0902, 0.25, 0.6074], ["Se", "2e", 0.1283, 0.25, 0.8684], ["Se", "2e", 0.5476, 0.25, 0.8465], ["Se", "2e", 0.8114, 0.25, 0.4765]]}}, "values": {"formation_energy_eV_per_atom": -1.068, "energy_above_hull_meV_per_atom": 34, "cohesive_energy_eV_per_atom": 3.28, "band_gap_eV": 1.94, "gap_is_direct": false, "least_direct_gap_eV": 2.15, "density_g_per_cm3": 4.81, "volume_Å3_per_atom": 31.98, "magnetic_order": "none", "formation_energy_with_spin_orbit_eV_per_atom": -1.019, "band_gap_with_spin_orbit_eV": 1.36, "least_direct_gap_with_spin_orbit_eV": 1.56, "dimensions_of_bonding": 3, "is_polar": false, "nearest_neighbours_Å": {"Mg–Se": 2.55, "Bi–Se": 2.75, "Rb–Se": 3.45}, "neighbours": {"Rb": "7 Se at 3.45 to 3.61 Å", "Bi": "6 Se at 2.75 to 3.32 Å", "Mg": "4 Se (1 at 2.55, 2 at 2.58 and 1 at 2.62 Å) [MgSe₄ tetrahedron, angles 104 to 113°]", "Se1": "1 Mg at 2.55 Å, 2 Bi at 2.94 Å and 3 Rb (1 at 3.47 and 2 at 3.60 Å)", "Se2": "3 Bi (1 at 2.75 and 2 at 2.99 Å) and 2 Rb at 3.45 Å", "Se3": "3 Mg (2 at 2.58 and 1 at 2.62 Å), 1 Bi at 3.32 Å and 2 Rb at 3.61 Å"}, "shortest_distances_of_other_pairs_Å": {"Mg–Mg": 3.19, "Bi–Mg": 3.64}, "lowest_mixture_of_other_formulas": [{"formula": "RbBiSe2", "space_group": "R-3m", "share_of_atoms": 0.667, "formation_energy_eV_per_atom": -0.917, "structure_is_by_analogy": true}, {"formula": "MgSe", "space_group": "Fm-3m", "share_of_atoms": 0.333, "formation_energy_eV_per_atom": -1.473, "structure_is_from": "the Materials Project"}], "energy_above_that_mixture_meV_per_atom": 34}, "notes_on_the_results": {"notes": ["Through its 6 Se, Bi shares edges with 4 Bi and 2 Mg, and a corner with 1 Mg. Through its 4 Se, Mg shares edges with 2 Bi and 2 Mg, and corners with 1 Bi and 2 Mg (Mg–Se–Mg 112°). That count leaves out Rb.", "No moments survive from a start with parallel spins.", "The band gap is indirect, from a point near k = (0.03, 0.19, 0.42) to the zone-boundary point k = (0.5, 0, −0.5). The least direct gap lies at the zone-boundary point k = (0.5, 0, 0). Here k is in the reciprocal axes of the conventional cell."], "on_the_method": {"known_error": "On compounds with a large volume per atom in our tests, it missed measured formation enthalpies by 0.06 eV per atom and volumes by 1.7% on average. Its competing phases and elements may have used any of our builds. Put on one zero, their energies agreed within 0.13 meV per atom in nine of ten, but about one magnetic run in fifty ended in another state."}}, "run_times": {"relaxation_and_ground_state": ["The learned potential PET-MAD, first guess at the structure, which DFT may not use (12 atoms): 10 s on 4 vCPUs (AMD EPYC).", "r²SCAN+rVV10 single point, 2 runs (12 atoms): 13 s (18 k-points) and 29 s (24 k-points, spin-polarised) on 4 vCPUs (Intel Xeon).", "r²SCAN+rVV10 single point (12 atoms, 100 k-points): 15 s on 16 vCPUs (Intel Xeon).", "r²SCAN+rVV10 relaxation (12 atoms, 24 k-points, 8 steps): 16 s on 16 vCPUs (Intel Xeon).", "r²SCAN+rVV10 single point with band energies, 2 runs (12 atoms, 24 k-points): 12 s (bands at 44 k-points) and 24 s (bands at 70 k-points) on 16 vCPUs (Intel Xeon).", "r²SCAN+rVV10 single point with band energies (12 atoms, 24 k-points, bands at 15 k-points): 24 s on 4 vCPUs (Intel Xeon).", "r²SCAN+rVV10+SOC single point with band energies, 2 runs (12 atoms, 18 k-points): 14 s (bands at 13 k-points) and 24 s (with a search for the band edges over many further k-points) on 16 vCPUs (Intel Xeon).", "Together these used 33 vCPU-minutes."]}}